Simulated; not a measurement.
{"material": "amorphous SiO₂/largely crystalline HfO₂ with an oxide layer of Li, at 10.9×10¹⁴ cations/cm²", "family": "thinner and thicker dipole layers between amorphous silica and largely crystalline hafnia", "design": {"dopant": "Li", "codopant": null, "share": 50, "cations": 12}, "added_cations_1e14_per_cm2": {"Li": 10.88}, "method": "Learned potentials made this structure. NEP89 quenched the two films, and PET-MAD relaxed them, and then, with every mass set to 25 u, melted the middle of the stack at 5000 K, held it at 3200 K for 4.5 ps, cooled it to 1400 K in 9 ps and then to 100 K, and relaxed it. r²SCAN at 500 eV (PAW, Γ point, dipole correction) then relaxed it for up to 12 steps, towards 0.12 eV/Å. Atoms tagged 0 stayed where the potentials put them, and those tagged 2 moved as one body. The undoped stacks' and crystalline oxides' values were calculated beforehand in the DFT code, with the same PAW files. A threshold shift is the vacuum step of a blank, which is the same stack with a layer of HfO₂, less this stack's. The blank's layer has as many cations as this one. What HSE06 adds to the blank is taken from a blank with eight. No cell was tested for whether bonds still join the silica to the hafnia.", "check_against_measurements": "At this dose the method failed its check. With La, Al and Y, mean shifts from the blank were 0.37 V off, where predicting no shift gives 0.29, though the three came out in the measured order. From the stack with no layer, which wasn't the check's zero, they were 0.20 V off. The measured values were interpolated or scaled from other doses, and the other elements and quantities are unchecked at this one. No measured shift was compared for Li.", "limits": "There is no silicon channel, gate metal or fixed charge, and the layer was put at the interface by hand. The potentials have no explicit long-range electrostatics. PET-MAD's energies favour large dipoles more than r²SCAN's do, so it probably exaggerates differences between layers. The slab's free faces can set its gap. The melt's height is fixed by an assumed volume for each oxide, which the added thickness mostly repeats.", "note": "This is one small glass. Its step scatters from glass to glass by 0.6 to 1.2 V, depending on the layer, so only the mean of many is a prediction. A state's shares are as the DFT code divides it among the atoms, and another division would give other shares.", "zero_of_the_shifts": "The blank only adds HfO₂ to HfO₂, which should shift nothing, yet its vacuum step lies 0.41 ± 0.05 V from that of the stack with no layer, for an unknown cause. So the zero of these shifts is unsure by about that much, and those from the blank were mostly more negative than the measured ones.", "threshold_shift_of_all_cells_V": {"mean": -1.073, "standard_error": 0.085, "cells": 125, "mean_from_the_stack_with_no_layer": -0.671}, "r2SCAN": {"vacuum_step_hafnia_less_silica_eV": -0.074, "slab_gap_eV": 4.059, "highest_filled_state_shares": {"O": 0.95, "Si": 0.0, "Hf": 0.05, "Li": 0.0}, "lowest_empty_state_shares": {"O": 0.55, "Si": 0.12, "Hf": 0.28, "Li": 0.06}, "threshold_shift_V": -1.378, "largest_force_left_eV_per_angstrom": 0.12, "dopants": {"Li": {"effective_coordination_number": 3.09, "oxygen_bond_angstrom": 1.943, "share_of_its_oxygens_on_Si": 0.31, "share_of_its_oxygens_on_Hf": 0.86}}, "Si_O_Si_bridges": 42, "oxygens_on_one_Si": 12, "O_O_bonds": 0}, "structure_from_the_learned_potentials": {"cell_angstrom": [10.5, 10.5, 28.0], "elements": "O Si O Si O O Si Si O Si O Si O O O O Si O O O O Si Si O O O Si O O O O O Si O O O O Si O O O O Si O O Si Si Si O O O Si O O Si O O O O O O Si Si O O O O O Si Si Si Si O O O O O Hf O Hf O Hf O O O O Hf O O O Hf O O O Hf Hf O O O O O Hf O O O Hf O O O O O Hf Hf Hf Hf Hf Hf O O Hf O O O O Hf Hf O Hf O O Hf O Hf O O O O Hf Hf Hf O O O O O Li Li O Li Li O Li Li O Li O Li Li O Li Li Li", "tags": "110001111000001110101000011001101010100010010100000011001001111111111100121211121111221212211211111221221222122112122122212212122222111122121211111111111111111111", "positions_angstrom": [[3.329, 2.03, 12.06], [6.907, 1.206, 10.777], [5.775, 4.204, 5.662], [0.482, 7.724, 6.306], [7.397, 4.171, 7.672], [3.15, 3.933, 10.069], [4.095, 0.59, 11.85], [3.862, 7.941, 16.182], [1.468, 0.93, 14.986], [7.151, 4.893, 6.226], [1.87, 5.605, 8.541], [2.647, 4.184, 8.552], [4.549, 8.046, 6.564], [10.038, 4.964, 7.537], [6.882, 2.462, 9.742], [7.649, 5.317, 10.27], [6.501, 6.394, 9.893], [0.224, 9.252, 5.761], [7.378, 7.788, 10.016], [6.677, 8.81, 7.676], [3.682, 10.37, 10.432], [1.114, 0.074, 6.214], [10.056, 5.0, 5.906], [2.691, 8.866, 8.467], [0.391, 0.531, 7.582], [9.071, 6.449, 12.33], [2.279, 4.896, 13.321], [0.072, 7.45, 7.881], [1.223, 1.496, 5.433], [10.218, 5.78, 10.052], [1.667, 4.055, 12.094], [8.544, 4.627, 5.402], [2.578, 9.23, 10.064], [0.797, 4.043, 5.426], [5.602, 1.09, 11.667], [3.434, 2.932, 5.717], [7.019, 10.304, 9.96], [5.918, 7.465, 7.195], [4.088, 4.281, 7.816], [10.306, 6.548, 5.424], [3.871, 10.205, 13.135], [8.363, 1.619, 7.767], [0.286, 5.98, 8.562], [1.47, 2.076, 10.276], [2.669, 10.062, 6.267], [9.142, 2.436, 12.55], [9.507, 0.617, 8.39], [7.537, 9.067, 9.022], [5.611, 6.534, 8.487], [2.092, 7.518, 6.254], [8.942, 9.605, 8.494], [4.738, 3.371, 6.62], [7.994, 1.498, 11.922], [9.692, 1.1, 9.901], [7.131, 2.637, 8.157], [1.788, 3.089, 7.679], [9.273, 3.847, 11.732], [5.706, 2.26, 7.39], [6.842, 6.506, 6.258], [5.932, 4.815, 13.569], [1.151, 9.979, 10.678], [0.471, 0.956, 10.861], [5.282, 6.017, 12.722], [5.901, 7.37, 13.38], [2.769, 3.828, 14.459], [2.63, 7.911, 10.931], [5.385, 6.192, 11.072], [3.636, 5.712, 12.792], [2.427, 2.986, 11.172], [9.062, 5.35, 11.137], [1.808, 2.898, 6.042], [3.081, 8.616, 6.902], [9.098, 5.234, 18.91], [1.935, 8.954, 22.594], [0.7, 4.44, 16.474], [5.436, 8.952, 22.59], [5.16, 10.287, 18.875], [0.096, 0.787, 18.413], [5.764, 3.013, 15.331], [3.686, 2.555, 22.156], [3.333, 7.577, 17.684], [7.028, 7.342, 15.438], [0.434, 8.659, 13.711], [1.132, 5.868, 13.788], [3.688, 4.024, 20.766], [7.188, 4.023, 20.775], [3.803, 1.21, 18.474], [1.944, 6.511, 22.539], [6.151, 5.567, 16.196], [0.185, 4.027, 20.778], [7.185, 2.55, 22.161], [10.437, 2.082, 16.819], [8.792, 10.488, 18.978], [8.935, 6.51, 22.546], [1.849, 2.566, 16.157], [1.939, 5.941, 16.95], [7.368, 0.979, 16.823], [7.693, 7.472, 17.371], [3.349, 4.303, 16.928], [1.939, 3.703, 22.586], [7.19, 1.298, 20.575], [7.287, 5.614, 18.126], [3.694, 6.552, 20.58], [0.178, 1.301, 20.58], [3.587, 1.438, 16.478], [5.438, 5.141, 21.063], [0.183, 9.273, 20.781], [7.188, 6.551, 20.584], [2.012, 10.416, 18.913], [3.684, 9.272, 20.774], [8.934, 3.702, 22.594], [7.538, 3.94, 15.206], [0.072, 3.868, 18.352], [3.687, 7.803, 22.167], [1.022, 9.535, 15.365], [0.185, 7.806, 22.174], [8.936, 5.142, 21.07], [10.362, 9.886, 16.913], [5.437, 1.258, 22.526], [7.186, 7.803, 22.17], [3.684, 1.297, 20.575], [8.394, 8.271, 14.416], [7.188, 9.27, 20.776], [5.437, 6.508, 22.54], [9.997, 6.919, 14.224], [0.184, 2.554, 22.164], [0.542, 7.302, 16.132], [5.437, 10.386, 21.057], [0.188, 6.553, 20.589], [8.934, 8.954, 22.598], [1.934, 10.39, 21.063], [5.433, 3.7, 22.587], [4.541, 4.537, 15.368], [1.621, 5.3, 18.81], [5.521, 5.351, 18.948], [9.266, 2.5, 18.967], [1.934, 1.262, 22.531], [8.934, 10.39, 21.064], [7.382, 1.93, 18.472], [1.939, 5.143, 21.064], [1.803, 2.469, 18.314], [8.932, 1.259, 22.537], [8.472, 5.744, 15.074], [5.365, 2.477, 18.472], [3.516, 6.494, 15.471], [3.31, 6.252, 10.722], [5.635, 1.456, 16.248], [5.363, 8.428, 15.885], [9.654, 8.151, 17.401], [4.269, 4.032, 18.569], [10.485, 1.482, 12.33], [3.344, 0.437, 14.778], [1.459, 8.558, 12.214], [8.772, 2.731, 14.114], [4.356, 6.731, 18.92], [7.734, 3.774, 17.201], [9.008, 1.14, 15.888], [4.79, 8.836, 13.793], [2.953, 9.126, 15.582], [7.75, 7.883, 12.576], [7.151, 9.423, 18.464], [3.16, 8.917, 18.949]]}, "structure_after_r2SCAN": {"cell_angstrom": [10.5, 10.5, 28.0], "elements": "O Si O Si O O Si Si O Si O Si O O O O Si O O O O Si Si O O O Si O O O O O Si O O O O Si O O O O Si O O Si Si Si O O O Si O O Si O O O O O O Si Si O O O O O Si Si Si Si O O O O O Hf O Hf O Hf O O O O Hf O O O Hf O O O Hf Hf O O O O O Hf O O O Hf O O O O O Hf Hf Hf Hf Hf Hf O O Hf O O O O Hf Hf O Hf O O Hf O Hf O O O O Hf Hf Hf O O O O O Li Li O Li Li O Li Li O Li O Li Li O Li Li Li", "tags": "110001111000001110101000011001101010100010010100000011001001111111111100121211121111221212211211111221221222122112122122212212122222111122121211111111111111111111", "positions_angstrom": [[3.236, 1.982, 12.082], [6.878, 1.207, 10.746], [5.775, 4.204, 5.662], [0.482, 7.724, 6.306], [7.397, 4.171, 7.672], [3.144, 3.881, 10.057], [4.081, 0.585, 11.88], [3.688, 7.86, 16.092], [1.314, 0.864, 14.875], [7.151, 4.893, 6.226], [1.87, 5.605, 8.541], [2.647, 4.184, 8.552], [4.549, 8.046, 6.564], [10.038, 4.964, 7.537], [6.903, 2.48, 9.734], [7.63, 5.296, 10.204], [6.488, 6.388, 9.889], [0.224, 9.252, 5.761], [7.366, 7.784, 10.005], [6.677, 8.81, 7.676], [3.628, 10.269, 10.524], [1.114, 0.074, 6.214], [10.056, 5.0, 5.906], [2.691, 8.866, 8.467], [0.391, 0.531, 7.582], [8.972, 6.391, 12.296], [2.183, 4.89, 13.246], [0.072, 7.45, 7.881], [1.223, 1.496, 5.433], [10.201, 5.776, 10.044], [1.588, 4.03, 12.012], [8.544, 4.627, 5.402], [2.508, 9.177, 10.083], [0.797, 4.043, 5.426], [5.523, 1.187, 11.552], [3.434, 2.932, 5.717], [6.984, 10.304, 9.93], [5.918, 7.465, 7.195], [4.088, 4.281, 7.816], [10.306, 6.548, 5.424], [4.012, 10.248, 13.21], [8.363, 1.619, 7.767], [0.286, 5.98, 8.562], [1.466, 2.01, 10.233], [2.669, 10.062, 6.267], [9.091, 2.408, 12.505], [9.507, 0.617, 8.39], [7.537, 9.067, 9.022], [5.611, 6.534, 8.487], [2.092, 7.518, 6.254], [8.942, 9.605, 8.494], [4.738, 3.371, 6.62], [7.963, 1.421, 11.904], [9.668, 1.103, 9.894], [7.131, 2.637, 8.157], [1.788, 3.089, 7.679], [9.223, 3.79, 11.635], [5.706, 2.26, 7.39], [6.842, 6.506, 6.258], [5.894, 4.73, 13.511], [1.074, 9.931, 10.636], [0.446, 0.926, 10.85], [5.232, 5.94, 12.695], [5.827, 7.295, 13.353], [2.606, 3.818, 14.397], [2.484, 7.803, 10.864], [5.363, 6.161, 11.046], [3.586, 5.635, 12.72], [2.385, 2.943, 11.149], [9.02, 5.311, 11.1], [1.808, 2.898, 6.042], [3.081, 8.616, 6.902], [8.902, 5.11, 18.82], [1.743, 8.796, 22.492], [0.541, 4.373, 16.37], [5.243, 8.794, 22.487], [4.89, 10.128, 18.743], [-0.085, 0.678, 18.331], [5.611, 2.936, 15.265], [3.494, 2.397, 22.054], [3.178, 7.489, 17.596], [6.887, 7.268, 15.411], [0.25, 8.587, 13.609], [1.046, 5.914, 13.62], [3.496, 3.866, 20.663], [6.995, 3.865, 20.672], [3.593, 1.115, 18.373], [1.752, 6.353, 22.436], [6.001, 5.498, 16.134], [-0.008, 3.869, 20.675], [6.992, 2.392, 22.058], [10.258, 2.016, 16.746], [8.654, 10.306, 18.873], [8.742, 6.352, 22.443], [1.665, 2.487, 16.066], [1.779, 5.852, 16.897], [7.154, 0.854, 16.791], [7.508, 7.417, 17.339], [3.193, 4.24, 16.877], [1.746, 3.545, 22.483], [6.997, 1.14, 20.472], [7.093, 5.546, 18.085], [3.501, 6.394, 20.477], [-0.015, 1.143, 20.477], [3.414, 1.4, 16.378], [5.246, 4.983, 20.96], [-0.01, 9.115, 20.678], [6.996, 6.393, 20.481], [1.826, 10.305, 18.791], [3.492, 9.114, 20.671], [8.741, 3.544, 22.491], [7.383, 3.868, 15.137], [-0.132, 3.761, 18.248], [3.494, 7.645, 22.064], [0.857, 9.477, 15.243], [-0.007, 7.648, 22.071], [8.743, 4.984, 20.967], [10.131, 9.866, 16.726], [5.244, 1.1, 22.424], [6.993, 7.645, 22.068], [3.492, 1.139, 20.472], [8.277, 8.199, 14.416], [6.995, 9.112, 20.673], [5.244, 6.35, 22.437], [9.869, 6.838, 14.241], [-0.009, 2.396, 22.062], [0.38, 7.239, 16.064], [5.244, 10.228, 20.954], [-0.005, 6.395, 20.486], [8.741, 8.796, 22.496], [1.741, 10.232, 20.96], [5.24, 3.542, 22.484], [4.389, 4.454, 15.345], [1.437, 5.178, 18.722], [5.321, 5.215, 18.848], [9.086, 2.368, 18.884], [1.741, 1.104, 22.428], [8.741, 10.232, 20.961], [7.18, 1.871, 18.397], [1.746, 4.985, 20.961], [1.638, 2.377, 18.216], [8.739, 1.101, 22.434], [8.329, 5.676, 15.046], [5.168, 2.367, 18.434], [3.355, 6.417, 15.374], [3.307, 6.202, 10.716], [5.451, 1.342, 16.123], [5.196, 8.345, 15.8], [9.45, 8.164, 17.344], [4.041, 3.907, 18.535], [10.454, 1.478, 12.303], [3.212, 0.369, 14.759], [1.093, 8.138, 12.035], [8.685, 2.747, 14.036], [4.117, 6.563, 18.824], [7.546, 3.686, 17.137], [8.85, 0.845, 15.933], [4.771, 8.784, 13.826], [2.778, 9.054, 15.511], [7.677, 7.848, 12.595], [6.983, 9.322, 18.298], [3.22, 8.918, 18.81]]}, "run_times": ["melt and quench of 2 cells with the learned potential PET-MAD, 64 runs (162 atoms): 2,382 to 5,534 s each on 4 vCPUs (AMD EPYC, Intel Xeon).", "r²SCAN relaxation, 125 runs (162 atoms): 84 to 815 s each on 16 vCPUs (AMD EPYC, Intel Xeon).", "HSE06 single point, 4 runs (162 atoms): 413 to 590 s each on 16 vCPUs (AMD EPYC)."]}